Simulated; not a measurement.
{"formula": "Yb2RuOsO6", "space_group": "C2/m", "property": "relaxed structure and formation energy", "method": {"name": "r²SCAN", "program": "our DFT code", "known_error": "On oxides and halides in our tests, it missed measured formation enthalpies by 0.07 eV per atom and volumes by 1% on average. Its competing phases and elements may have used any of our builds. Put on one zero, their energies agreed within 0.13 meV per atom in nine of ten, but about one magnetic run in fifty ended in another state."}, "notes": ["A learned potential took the relaxation's first steps, and DFT finished it. No distortion of lower symmetry was looked for, except any that an order of spins or orbitals brings, so the crystal may be unstable against one.", "The values with spin–orbit coupling rest on a further run, with no atom moved and the spins started along c. All the others leave it out. In our tests on six compounds, our DFT code and VASP differed by 0.01 eV per atom on average in the coupling's effect on the formation energy.", "The hull is built from a list of measured and predicted phases of these elements, in the same method. Most of those were relaxed by a learned potential and then loosely by DFT, which in a few left the potential's cell as it was.", "In our tests the cohesive energies of 22 transition metals missed by 0.4 eV per atom on average, and a compound carries its elements' errors in proportion.", "The states at the Fermi level are averaged over about 0.1 eV.", "A label such as O1 counts that element's sites, in the structure's order.", "The formation energy is relative to fcc Yb, hcp Ru, hcp Os and O₂ molecules.", "Our list of phases has no other structure of this formula, so none was compared.", "r²SCAN binds trivalent Yb too weakly, by about 0.6 eV for each Yb atom beyond its usual error, and divalent YbCl₂ by 0.4, in our tests against measurement. It also puts Yb's filled 4f levels too high, which narrows the gap of a compound of divalent Yb or closes it.", "The magnetic orders were compared without spin–orbit coupling, which is strong on Ru and Os, and can change which is lowest.", "r²SCAN can give a metal moments that are too large, or that the real one lacks, and can choose the wrong order."], "caution": "Some of these results are doubtful; see the notes after them.", "values": {"formation_energy_eV_per_atom": -2.112, "energy_above_hull_meV_per_atom": 174, "cohesive_energy_eV_per_atom": 5.66, "band_gap_eV": 0.0, "states_at_fermi_level_per_eV_per_atom": 0.76, "unenhanced_sommerfeld_coefficient_mJ_per_K2_per_mol_of_atoms": 1.8, "density_g_per_cm3": 10.44, "volume_Å3_per_atom": 11.66, "magnetic_order": "ferromagnetic", "kind_of_order_is_decided_in_this_method": true, "net_moment_μB_per_formula_unit": 4.0, "formation_energy_with_spin_orbit_eV_per_atom": -2.129, "band_gap_with_spin_orbit_eV": 0.0, "states_at_fermi_level_with_spin_orbit_per_eV_per_atom": 0.84, "dimensions_of_bonding": 3, "is_polar": false, "nearest_neighbours_Å": {"Os–O": 1.98, "Ru–O": 2.04, "Yb–O": 2.25}, "neighbours": {"Yb": "7 O (5 at 2.25 to 2.31 and 2 at 2.82 Å) [5 more O at 3.21 to 3.29 Å]", "Ru": "6 O (4 at 2.04 and 2 at 2.10 Å) [RuO₆ octahedron, angles 84 to 96°]", "Os": "6 O (4 at 1.98 and 2 at 2.01 Å) [OsO₆ octahedron, angles 85 to 95°]", "O1": "1 Os at 2.01 Å, 1 Ru at 2.10 Å and 3 Yb (1 at 2.25 and 2 at 2.82 Å)", "O2": "1 Os at 1.98 Å, 1 Ru at 2.04 Å (Os–O–Ru 148°) and 2 Yb at 2.30 and 2.31 Å"}, "shortest_distances_of_other_pairs_Å": {"Yb–Os": 3.25, "Yb–Ru": 3.28, "Yb–Yb": 3.67, "Ru–Os": 3.87}, "lowest_mixture_of_other_formulas": [{"formula": "Yb2Ru2O7", "space_group": "Fd-3m", "share_of_atoms": 0.55, "formation_energy_eV_per_atom": -2.269, "structure_is_from": "the Materials Project"}, {"formula": "Yb3OsO7", "space_group": "Cmcm", "share_of_atoms": 0.314, "formation_energy_eV_per_atom": -2.756, "structure_is_by_analogy": true}, {"formula": "Yb2Os2O7", "space_group": "Fd-3m", "share_of_atoms": 0.079, "formation_energy_eV_per_atom": -2.193, "structure_is_by_analogy": true}, {"formula": "Os", "share_of_atoms": 0.057}], "energy_above_that_mixture_meV_per_atom": 174}, "structure": {"cell": {"a": 9.519, "b": 5.41, "c": 5.539, "beta": 125.16}, "sites": [["Yb", "4i", 0.2504, 0, 0.7241], ["Ru", "2a", 0, 0, 0], ["Os", "2d", 0, 0.5, 0.5], ["O", "4i", 0.257, 0, 0.1365], ["O", "8j", 0.0708, 0.2516, 0.3259]], "relaxed_in": "r²SCAN", "before_relaxation": {"source": "a calculated one from the Alexandria database", "space_group": "C2/m", "cell": {"a": 9.441, "b": 5.465, "c": 5.493, "beta": 125.48}, "sites": [["Yb", "4i", 0.2504, 0, 0.7248], ["Ru", "2a", 0, 0, 0], ["Os", "2d", 0, 0.5, 0.5], ["O", "4i", 0.2551, 0, 0.1431], ["O", "8j", 0.0637, 0.2522, 0.3184]]}}, "notes_on_the_results": {"notes": ["Through its 7 O, Yb shares edges with 4 Yb, 3 Ru and 3 Os, and corners with 2 Yb, 1 Ru and 1 Os. Through its 6 O, Ru shares edges with 6 Yb, and corners with 2 Yb and 6 Os. Through its 6 O, Os shares edges with 6 Yb, and corners with 2 Yb and 6 Ru.", "With an open 4f shell on Yb, the crystal may really have a gap: in our tests r²SCAN left none in NaYbS₂, to which HSE06 gave 2.2 eV."]}, "run_times": {"relaxation_and_ground_state": ["The learned potential PET-MAD, first guess at the structure, which DFT may not use (10 atoms): 10 s on 4 vCPUs (AMD EPYC).", "Our DFT code, r²SCAN single point, 6 runs (10 atoms): from 14 s (6×6×6 k-mesh, light settings) to 34 s (6×6×6 k-mesh, spin-polarised, light settings) on 4 vCPUs (Intel Xeon), summing to 2.5 min.", "Our DFT code, r²SCAN single point, 12 runs (spin-polarised): from 14 s (20 atoms, 108 k-points, light settings) to 61 s (20 atoms, 405 k-points) on 16 vCPUs (Intel Xeon), summing to 5.2 min.", "Our DFT code, r²SCAN relaxation, 2 runs (spin-polarised): 44 s (20 atoms, 192 k-points, 5 steps) and 49 s (10 atoms, 7×7×7 k-mesh, 6 steps) on 16 vCPUs (Intel Xeon).", "Our DFT code, r²SCAN single point (10 atoms, 6×6×6 k-mesh, spin-polarised, light settings): 12 min on 4 vCPUs (Intel Xeon).", "Our DFT code, r²SCAN single point with band energies, 2 runs (10 atoms, 810 k-points, spin-polarised): 30 s (bands at 16 k-points) and 53 s (bands at 476 k-points) on 16 vCPUs (Intel Xeon).", "Our DFT code, r²SCAN single point with density of states (10 atoms, 162 k-points, 1,296-point k-mesh for the density of states, spin-polarised): 27 s on 16 vCPUs (Intel Xeon).", "Our DFT code, r²SCAN+SOC single point with density of states (10 atoms, 162 k-points, 1,296-point k-mesh for the density of states): 76 s on 16 vCPUs (Intel Xeon).", "Together these used 3.6 vCPU-hours."]}}